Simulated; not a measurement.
{"material": "HfSiTe", "space_group": "P4/nmm (129)", "method": "Plane-wave PAW DFT in our DFT code, on a perfect, fully ordered crystal, which may really be disordered, or stable only at another pressure or temperature. The main method, r²SCAN, relaxed it at 0 K within its space group, and searched its primitive cell for a lower electronic or magnetic state. Its Fermi surface is in r²SCAN, PBEsol, LAK (the meta-GGA of Lebeda, Aschebrock and Kümmel), HSE06 and r²SCAN with spin–orbit coupling, all from that structure and any moments, with no further search. Spin–orbit coupling is left out unless it's named. The interpolated bands were cut into sheets at a row of energies, for a thermal mean at 295 K, and Chambers's formula was summed over the electrons' semiclassical orbits on them, without magnetic breakdown. Except in any section on phonons, the scattering isn't calculated. Every state is assumed to have either the same mean free path λ or the same relaxation time, whose size then cancels from the weak-field Hall coefficient. The Hall tensors for assumed scattering in r²SCAN, PBEsol, LAK, HSE06 and r²SCAN with spin–orbit coupling, at 295 and 0 K, and any bands' parts of them, come instead from further runs, in which our own code summed the weak-field limit of Chambers's formula over the sheets' triangles, with no orbits. Those sheets were cut at the usual accuracy.", "definitions": "The Hall tensor R is that of E = (R B) × J, and is negative for electrons. Its mean is a third of its trace. The Hall density is 1/|eR|, from that mean, and counts the carriers only for a single round pocket. ρλ is the resistivity times an equal path, and its mean is that of the mean conductivity. The Hall mobility is the size of the mean R over the mean resistivity, so in an anisotropic metal it mixes directions. It's left out where the anisotropy is extreme, or puts it above the mobility for every choice of axes. The ballistic conductance is per area of the named plane. x lies along a, y in the plane of a and b, and z at right angles to both.", "tests": "Our tests, as shares of a Hall tensor's largest component (or of 0.5e-10 m³/C, if that is more), for assumed scattering: in the main method, finer meshes and sheets moved about 4,000 metals' tensors at 0 K by a median 0.3%, about one in 100 by over 10%, and the worst by 56%. Our own sum over the triangles stands in for the orbits where the usual sheets failed, where ρλ differs over tenfold between directions, or where the tensors at 0 and 295 K lie very far apart. In PBEsol, VASP with BoltzTraP2 repeated 131 cells of up to 8 atoms within a median 2.5% for equal paths and 5% for equal times, though a tenth were over about 20% off, and the worst 73%. The finer settings moved the mean transverse magnetoresistance at 100 T nm by a median 0.3% of itself and up to 20%, where it's over 0.001%. HSE06's k-mesh is twice as coarse as the others', and neither it nor the phonons' meshes were tested.", "lab_check": "Our Hall coefficients missed their lab check, which was fixed beforehand for equal paths. In 15 nonmagnetic compounds at room temperature, two of them silicides and none an aluminide, the main method's differed from the measured ones by a median 59%, with one sign wrong, and 5 of 14 elements' signs were wrong too. For equal times the compounds' differed by 57%, with no sign wrong. With the phonons' own scattering they differed by 39%, with no sign wrong, in the 14 that gave a value. Most of the measurements are of films or were read off figures, and three doubtful ones were left out. Other studies of three of our worst misses, which we looked for only afterwards, differ from those used by up to tenfold and lie nearer to ours, so these figures may overstate our errors up to twofold.", "series": ["Crystals in P4/nmm with 2 Hf, 2 Si and 2 X in the primitive cell: Hall coefficients"], "doubts": ["Dispersion may matter to its structure, and was left out, so any weakly bound layers or chains may lie too far apart.", "Some of these results are doubtful; see the notes after them."], "with_the_phonons'_scattering": "Its phonons weren't calculated, so its stability is unchecked too.", "Hall_coefficient_at_295_K_for_assumed_scattering_1e-10_m3_C": {"r²SCAN": {"equal_mean_free_paths": {"field along a": -9.6, "field along c": 0.573, "mean": -6.21}, "equal_relaxation_times": {"field along a": -1.62, "field along c": 1.0, "mean": -0.747}}, "PBEsol": {"equal_mean_free_paths": {"field along a": -10.1, "field along c": 0.722, "mean": -6.51}, "equal_relaxation_times": {"field along a": -3.28, "field along c": 1.69, "mean": -1.62}}, "LAK": {"equal_mean_free_paths": {"field along a": -9.1, "field along c": 0.516, "mean": -5.89}, "equal_relaxation_times": {"field along a": -0.574, "field along c": 0.875, "mean": -0.091}}, "HSE06": {"equal_mean_free_paths": {"field along a": -9.92, "field along c": 0.57, "mean": -6.42}, "equal_relaxation_times": {"field along a": -1.02, "field along c": 0.965, "mean": -0.356}}, "r²SCAN with spin–orbit coupling": {"equal_mean_free_paths": {"field along a": -8.87, "field along c": 0.566, "mean": -5.72}, "equal_relaxation_times": {"field along a": -1.95, "field along c": 1.11, "mean": -0.926}}}, "its_mean_for_equal_paths": {"sign": "All 5 methods with a value have it negative, though they share that assumption.", "range_across_methods_1e-10_m3_C": 0.79, "as_percent_of_their_mean_size": 13.0}, "from_that_mean": {"r²SCAN": {"sign": "as of electrons", "Hall_density_1e22_per_cm3": 1.01, "Hall_density_per_atom": 0.231, "Hall_mobility_for_each_nm_of_path_cm2_V_s": 2.2}, "PBEsol": {"sign": "as of electrons", "Hall_density_1e22_per_cm3": 0.958, "Hall_density_per_atom": 0.22, "Hall_mobility_for_each_nm_of_path_cm2_V_s": 2.31}, "LAK": {"sign": "as of electrons", "Hall_density_1e22_per_cm3": 1.06, "Hall_density_per_atom": 0.243, "Hall_mobility_for_each_nm_of_path_cm2_V_s": 2.09}, "HSE06": {"sign": "as of electrons", "Hall_density_1e22_per_cm3": 0.972, "Hall_density_per_atom": 0.223, "Hall_mobility_for_each_nm_of_path_cm2_V_s": 2.25}, "r²SCAN with spin–orbit coupling": {"sign": "as of electrons", "Hall_density_1e22_per_cm3": 1.09, "Hall_density_per_atom": 0.251, "Hall_mobility_for_each_nm_of_path_cm2_V_s": 1.96}}, "by_band_in_r²SCAN_for_equal_paths": {"about": "The bands near the Fermi level, upwards in energy, but for those with next to no part. Two that a screw axis sticks together on a face of the zone count as one.", "bands": [{"percent_of_the_conductivity": 47.8, "part_of_the_mean_Hall_coefficient_1e-10_m3_C": 9.13}, {"percent_of_the_conductivity": 52.2, "part_of_the_mean_Hall_coefficient_1e-10_m3_C": -15.3}]}, "magnetoresistance": {"about": "The rise of the resistivity in a field, in % and to no finer than 0.001, for equal paths. It depends only on the field times the path. A mean is over fields and currents along x, y and z. These values have no lab check.", "transverse_mean": {"r²SCAN": {"100 T nm": 3.1, "1000 T nm": 93.0}, "PBEsol": {"100 T nm": 2.7, "1000 T nm": 90.0}, "LAK": {"100 T nm": 3.2, "1000 T nm": 94.0}, "HSE06": {"100 T nm": 3.2, "1000 T nm": 96.0}, "r²SCAN with spin–orbit coupling": {"100 T nm": 3.1, "1000 T nm": 89.0}}, "longitudinal_mean": {"r²SCAN": {"100 T nm": 2.8, "1000 T nm": 60.0}, "PBEsol": {"100 T nm": 2.6, "1000 T nm": 63.0}, "LAK": {"100 T nm": 2.8, "1000 T nm": 58.0}, "HSE06": {"100 T nm": 2.9, "1000 T nm": 59.0}, "r²SCAN with spin–orbit coupling": {"100 T nm": 2.6, "1000 T nm": 58.0}}, "in_r²SCAN_at_100_T_nm": {"field along x": {"current along x": 0.74, "current along y": 1.0, "current along z": 4.4}, "field along y": {"current along x": 1.0, "current along y": 0.74, "current along z": 4.4}, "field along z": {"current along x": 3.9, "current along y": 3.9, "current along z": 6.9}}}, "Fermi_surface": {"r²SCAN": {"rho_lambda_1e-16_ohm_m2": {"along a": 19.5, "along c": 267.0, "mean": 28.2}, "mean_speed_1e5_m_s": 7.87, "ballistic_conductance_1e15_S_m2": {"(001)": 0.0613, "(100)": 0.337, "(110)": 0.318, "(101)": 0.319, "(111)": 0.309}}, "PBEsol": {"rho_lambda_1e-16_ohm_m2": {"along a": 19.7, "along c": 223.0, "mean": 28.3}, "mean_speed_1e5_m_s": 7.14, "ballistic_conductance_1e15_S_m2": {"(001)": 0.068, "(100)": 0.334, "(110)": 0.318, "(101)": 0.317, "(111)": 0.309}}, "LAK": {"rho_lambda_1e-16_ohm_m2": {"along a": 19.5, "along c": 282.0, "mean": 28.2}, "mean_speed_1e5_m_s": 8.18, "ballistic_conductance_1e15_S_m2": {"(001)": 0.0593, "(100)": 0.339, "(110)": 0.318, "(101)": 0.32, "(111)": 0.309}}, "HSE06": {"rho_lambda_1e-16_ohm_m2": {"along a": 19.7, "along c": 280.0, "mean": 28.6}, "mean_speed_1e5_m_s": 8.86, "ballistic_conductance_1e15_S_m2": {"(001)": 0.059, "(100)": 0.334, "(110)": 0.314, "(101)": 0.316, "(111)": 0.305}}, "r²SCAN with spin–orbit coupling": {"rho_lambda_1e-16_ohm_m2": {"along a": 20.2, "along c": 268.0, "mean": 29.2}, "mean_speed_1e5_m_s": 7.52, "ballistic_conductance_1e15_S_m2": {"(001)": 0.0609, "(100)": 0.323, "(110)": 0.312, "(101)": 0.306, "(111)": 0.303}}}, "at_0_K": {"Hall_coefficient_1e-10_m3_C": {"r²SCAN": {"equal_mean_free_paths": {"field along a": -9.75, "field along c": 0.593, "mean": -6.3}, "equal_relaxation_times": {"field along a": -1.89, "field along c": 1.02, "mean": -0.922}}}, "largest_change_of_a_component_with_finer_meshes_and_sheets_in_r²SCAN": {"equal_mean_free_paths": {"1e-10_m3_C": 0.026, "percent_of_the_largest_component": 0.3}, "equal_relaxation_times": {"1e-10_m3_C": 0.026, "percent_of_the_largest_component": 1.4}}}, "copper_calculated_likewise": {"Hall_coefficient_at_295_K_1e-10_m3_C": {"with_the_phonons'_scattering": {"r²SCAN": -0.399, "PBEsol": -0.389, "RPBE": -0.477}, "equal_mean_free_paths": {"r²SCAN": -0.357, "PBEsol": -0.358, "LAK": -0.35, "HSE06": -0.375}, "equal_relaxation_times": {"r²SCAN": -0.452, "PBEsol": -0.453, "LAK": -0.444, "HSE06": -0.472}}, "transverse_magnetoresistance_at_100_T_nm_percent": {"r²SCAN": 0.027, "PBEsol": 0.027, "LAK": 0.027, "HSE06": 0.028}}, "structure_in_r²SCAN": {"conventional_cell": {"lengths_A": [3.6529, 3.6529, 10.3296], "angles_deg": [90.0, 90.0, 90.0]}, "primitive_vectors_A": [[3.6529, 0.0, 0.0], [0.0, 3.6529, 0.0], [0.0, 0.0, 10.3296]], "fractional_sites": [["Hf", 0.5, 0.0, 0.2028], ["Hf", 0.0, 0.5, 0.7972], ["Si", 0.0, 0.0, 0.0], ["Si", 0.5, 0.5, 0.0], ["Te", 0.5, 0.0, 0.6629], ["Te", 0.0, 0.5, 0.3371]]}, "notes_on_the_results": {"doubts": ["In r²SCAN its ρλ differs 14-fold between directions, so a polycrystal's Hall coefficient can lie far from this mean."]}, "run_times": ["r²SCAN relaxation of the crystal, with a search for lower electronic states, in our DFT code (6 atoms): 79 s on 32 vCPUs (Intel Xeon).", "r²SCAN Fermi sheets at 295 K, with their orbits in a magnetic field, in our DFT code (6 atoms): 126 s on 16 vCPUs (Intel Xeon).", "r²SCAN Fermi sheets at 0 K, with their orbits in a magnetic field, in our DFT code, 2 runs (6 atoms): 13 to 47 s each on 16 vCPUs (AMD EPYC).", "PBEsol Fermi sheets at 295 K, with their orbits in a magnetic field, in our DFT code (6 atoms): 99 s on 16 vCPUs (Intel Xeon).", "LAK Fermi sheets at 295 K, with their orbits in a magnetic field, in our DFT code (6 atoms): 143 s on 16 vCPUs (Intel Xeon).", "HSE06 Fermi sheets at 295 K, with their orbits in a magnetic field, in our DFT code (6 atoms): 262 s on 16 vCPUs (Intel Xeon).", "r²SCAN with spin–orbit coupling Fermi sheets at 295 K, with their orbits in a magnetic field, in our DFT code (6 atoms): 121 s on 16 vCPUs (AMD EPYC).", "r²SCAN Fermi sheets at 295 K, for the sum over their triangles, in our DFT code (6 atoms): 105 s on 16 vCPUs (Intel Xeon).", "PBEsol Fermi sheets at 295 K, for the sum over their triangles, in our DFT code (6 atoms): 63 s on 16 vCPUs (Intel Xeon).", "LAK Fermi sheets at 295 K, for the sum over their triangles, in our DFT code (6 atoms): 71 s on 16 vCPUs (AMD EPYC).", "HSE06 Fermi sheets at 295 K, for the sum over their triangles, in our DFT code (6 atoms): 97 s on 16 vCPUs (AMD EPYC).", "r²SCAN with spin–orbit coupling Fermi sheets at 295 K, for the sum over their triangles, in our DFT code (6 atoms): 351 s on 16 vCPUs (Intel Xeon).", "r²SCAN Fermi sheets at 0 K, for the sum over their triangles, in our DFT code (6 atoms): 36 s on 16 vCPUs (AMD EPYC)."]}